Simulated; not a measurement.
{"material": "amorphous SiO₂/largely crystalline HfO₂ with an oxide layer of 75% Ga and 25% Ti", "family": "dipole layers between amorphous silica and largely crystalline hafnia", "design": {"dopant": "Ga", "codopant": "Ti", "share": 25}, "added_cations_1e14_per_cm2": {"Ga": 5.44, "Ti": 1.81}, "method": "Learned potentials made this structure. NEP89 quenched the two films, and PET-MAD relaxed them, and then, with every mass set to 25 u, melted the middle of the stack at 5000 K, held it at 3200 K for 4.5 ps, cooled it to 1400 K in 9 ps and then to 100 K, and relaxed it. r²SCAN at 500 eV (PAW, Γ point, dipole correction) then relaxed it for up to 12 steps, towards 0.12 eV/Å. Atoms tagged 0 stayed where the potentials put them, and those tagged 2 moved as one body. The undoped stacks' and crystalline oxides' values were calculated beforehand in the DFT code, with the same PAW files. A threshold shift is the vacuum step of a blank, which is the same stack with a layer of HfO₂, less this stack's.", "check_against_measurements": "This method missed its check: for six elements, differences between mean shifts were 0.32 V off, where 0.25 was allowed and predicting no change gives 0.44. That supports a large change's direction, and not its size. The other quantities are unchecked. No measured shift was compared for Ga. Measured with Ti alone, in other stacks: about +0.25 V for 1 nm of its oxide (Maeng et al., Applied Physics Letters 96, 082905, 2010).", "limits": "There is no silicon channel, gate metal or fixed charge, and the layer was put at the interface by hand. The potentials have no explicit long-range electrostatics. PET-MAD's energies favour large dipoles more than r²SCAN's do, so it probably exaggerates differences between layers. The slab's free faces can set its gap. The melt's height is fixed by an assumed volume for each oxide, which the added thickness mostly repeats.", "note": "This is one small glass. Its step scatters from glass to glass by 0.6 to 1.2 V, depending on the layer, so only the mean of many is a prediction. A state's shares are as the DFT code divides it among the atoms, and another division would give other shares.", "zero_of_the_shifts": "The blank only adds HfO₂ to HfO₂, which should shift nothing, yet its vacuum step lies 0.26 ± 0.05 V from that of the stack with no layer, for an unknown cause. So the zero of these shifts is unsure by about that much, and those from the blank were mostly more negative than the measured ones.", "threshold_shift_of_all_cells_V": {"mean": 0.077, "standard_error": 0.066, "cells": 128, "mean_from_the_stack_with_no_layer": 0.342}, "r2SCAN": {"vacuum_step_hafnia_less_silica_eV": -0.732, "slab_gap_eV": 3.424, "highest_filled_state_shares": {"O": 0.95, "Si": 0.0, "Hf": 0.05, "Ga": 0.0, "Ti": 0.0}, "lowest_empty_state_shares": {"O": 0.3, "Si": 0.04, "Hf": 0.0, "Ga": 0.09, "Ti": 0.57}, "threshold_shift_V": -0.295, "largest_force_left_eV_per_angstrom": 0.089, "dopants": {"Ga": {"effective_coordination_number": 4.01, "oxygen_bond_angstrom": 1.857, "share_of_its_oxygens_on_Si": 0.39, "share_of_its_oxygens_on_Hf": 0.57}, "Ti": {"effective_coordination_number": 3.5, "oxygen_bond_angstrom": 1.801, "share_of_its_oxygens_on_Si": 0.57, "share_of_its_oxygens_on_Hf": 0.29}}, "Si_O_Si_bridges": 41, "oxygens_on_one_Si": 15, "O_O_bonds": 0}, "structure_from_the_learned_potentials": {"cell_angstrom": [10.5, 10.5, 29.0], "elements": "O Si O Si O O O O O O Si O Si O O O O Si O Si O O O Si O O Si O O O O Si Si Si O O Si O Si O O O O O O O Si Si Si O Si O Si Si O Si O O O O Si O Si Si O O O O O O Si O O Hf O O O O O O O Hf O O Hf O O Hf Hf Hf Hf O O O O O Hf O O O O O Hf O Hf Hf Hf O Hf O Hf Hf O O O Hf O Hf Hf O O O O Hf O O O O O O Hf O O Hf O O Hf O O Hf Hf O O O Ga Ga Ga O Ti O O Ga O Ti Ga O O O O O Ga O O O O", "tags": "100011000101101101011011100110011111000111001110001001111000010000000100112112122211122211122211212112212121122112112112212212222112221121122211111111111111111111111", "positions_angstrom": [[1.194, 5.342, 12.914], [8.499, 0.38, 6.602], [6.005, 5.307, 8.194], [9.253, 5.872, 7.137], [3.394, 1.982, 12.091], [6.364, 9.006, 9.524], [2.183, 1.842, 8.383], [8.112, 10.235, 8.045], [0.698, 2.908, 6.462], [6.788, 1.024, 9.901], [9.8, 2.844, 7.31], [0.751, 3.248, 10.554], [0.998, 1.968, 9.532], [5.594, 0.103, 7.576], [3.635, 4.388, 13.092], [8.86, 2.44, 11.104], [1.512, 9.627, 8.051], [2.428, 0.71, 11.851], [10.091, 1.973, 8.646], [8.848, 6.602, 10.024], [4.575, 4.025, 10.18], [7.318, 10.379, 5.59], [7.1, 3.644, 9.854], [2.699, 5.785, 13.299], [6.349, 2.338, 12.088], [7.854, 5.862, 6.305], [1.434, 7.113, 6.288], [9.958, 10.391, 17.877], [2.687, 8.249, 10.006], [1.994, 0.681, 6.022], [9.397, 4.352, 7.676], [9.073, 8.709, 12.358], [7.618, 1.828, 16.473], [0.087, 4.773, 13.984], [9.409, 7.825, 10.957], [3.178, 9.767, 11.988], [5.011, 2.874, 6.387], [5.503, 6.865, 6.087], [4.252, 7.87, 6.095], [9.725, 3.922, 12.875], [0.226, 8.856, 12.784], [0.882, 3.75, 14.982], [9.069, 6.907, 8.4], [4.816, 9.271, 5.379], [1.469, 0.776, 10.55], [2.922, 7.117, 12.424], [6.437, 7.909, 10.686], [2.5, 8.381, 8.443], [2.096, 2.129, 6.778], [8.59, 2.023, 6.58], [3.426, 8.248, 11.421], [5.71, 4.23, 5.806], [5.738, 3.947, 9.07], [9.847, 3.763, 11.259], [7.216, 6.586, 10.197], [7.313, 2.316, 10.71], [2.52, 9.99, 17.891], [1.685, 7.072, 7.907], [0.053, 6.23, 6.169], [9.991, 10.393, 6.296], [1.025, 9.971, 6.521], [4.94, 7.748, 11.212], [6.66, 10.376, 8.758], [6.28, 5.552, 6.593], [3.852, 8.416, 7.562], [5.303, 1.534, 5.505], [3.381, 3.003, 6.353], [5.571, 2.79, 7.932], [1.128, 8.597, 5.693], [9.771, 5.84, 14.827], [5.718, 0.02, 5.952], [2.946, 6.941, 5.602], [1.186, 4.915, 20.092], [8.066, 9.184, 18.196], [6.452, 9.128, 21.801], [5.748, 7.193, 14.795], [0.584, 7.943, 16.46], [6.449, 3.881, 21.803], [7.232, 0.656, 17.629], [8.202, 3.555, 23.614], [8.201, 8.806, 23.614], [4.699, 4.996, 22.096], [8.624, 8.108, 13.887], [1.128, 10.334, 19.964], [1.492, 3.636, 17.179], [9.95, 9.129, 21.798], [1.208, 1.113, 23.561], [8.2, 10.244, 22.088], [0.904, 8.858, 18.407], [2.921, 0.915, 19.316], [4.818, 3.716, 17.403], [9.953, 1.155, 21.607], [4.702, 1.113, 23.56], [2.948, 3.882, 21.803], [8.213, 10.353, 19.942], [2.492, 9.297, 15.058], [4.702, 10.243, 22.089], [4.739, 0.26, 19.92], [1.199, 3.553, 23.621], [8.051, 8.115, 16.497], [5.804, 5.574, 17.551], [6.451, 6.405, 21.611], [2.95, 7.659, 23.193], [8.253, 5.367, 19.851], [2.95, 2.406, 23.188], [3.711, 0.156, 16.265], [9.951, 2.409, 23.189], [6.469, 2.933, 16.548], [9.874, 1.328, 19.491], [1.196, 8.806, 23.615], [1.2, 4.994, 22.096], [10.171, 5.972, 19.314], [9.183, 2.234, 16.81], [2.953, 1.159, 21.601], [8.318, 2.446, 19.618], [5.508, 7.562, 16.708], [4.696, 3.553, 23.617], [6.418, 6.058, 19.426], [2.663, 2.625, 14.368], [9.954, 3.878, 21.802], [8.194, 1.116, 23.558], [4.6, 5.553, 20.026], [1.207, 6.366, 23.565], [1.199, 10.245, 22.088], [9.554, 7.945, 18.875], [2.955, 6.409, 21.609], [2.949, 9.134, 21.806], [9.95, 6.405, 21.611], [8.202, 6.365, 23.566], [2.984, 4.532, 18.187], [6.538, 1.488, 19.526], [6.449, 1.156, 21.602], [4.702, 8.803, 23.614], [6.452, 7.657, 23.193], [3.324, 3.642, 15.931], [3.873, 1.691, 17.697], [9.951, 7.661, 23.19], [5.552, 3.115, 19.174], [6.52, 7.923, 18.706], [6.449, 2.408, 23.186], [8.202, 4.995, 22.094], [4.701, 6.362, 23.57], [1.57, 7.196, 19.18], [4.051, 1.334, 14.731], [6.728, 8.294, 13.842], [4.593, 3.32, 11.828], [2.343, 7.575, 15.868], [10.13, 10.233, 15.064], [7.243, 0.779, 13.278], [7.25, 8.312, 12.024], [6.12, 10.034, 13.648], [10.422, 0.975, 16.346], [2.699, 6.165, 14.84], [0.992, 9.853, 14.039], [9.462, 7.493, 15.495], [7.705, 1.306, 14.925], [0.124, 4.986, 17.66], [1.523, 0.957, 13.219], [5.269, 9.539, 16.528], [3.616, 7.395, 17.13], [2.797, 5.812, 19.572], [8.586, 10.335, 12.434], [9.432, 5.163, 10.526], [1.627, 1.591, 16.029], [1.107, 2.218, 18.711]]}, "structure_after_r2SCAN": {"cell_angstrom": [10.5, 10.5, 29.0], "elements": "O Si O Si O O O O O O Si O Si O O O O Si O Si O O O Si O O Si O O O O Si Si Si O O Si O Si O O O O O O O Si Si Si O Si O Si Si O Si O O O O Si O Si Si O O O O O O Si O O Hf O O O O O O O Hf O O Hf O O Hf Hf Hf Hf O O O O O Hf O O O O O Hf O Hf Hf Hf O Hf O Hf Hf O O O Hf O Hf Hf O O O O Hf O O O O O O Hf O O Hf O O Hf O O Hf Hf O O O Ga Ga Ga O Ti O O Ga O Ti Ga O O O O O Ga O O O O", "tags": "100011000101101101011011100110011111000111001110001001111000010000000100112112122211122211122211212112212121122112112112212212222112221121122211111111111111111111111", "positions_angstrom": [[1.285, 5.162, 12.855], [8.499, 0.38, 6.602], [6.005, 5.307, 8.194], [9.253, 5.872, 7.137], [3.447, 1.915, 12.002], [6.37, 9.004, 9.522], [2.183, 1.842, 8.383], [8.112, 10.235, 8.045], [0.698, 2.908, 6.462], [6.784, 1.028, 9.887], [9.8, 2.844, 7.31], [0.772, 3.24, 10.534], [1.0, 1.953, 9.53], [5.594, 0.103, 7.576], [3.739, 4.318, 13.075], [8.883, 2.423, 11.061], [1.512, 9.627, 8.051], [2.446, 0.67, 11.819], [10.091, 1.973, 8.646], [8.86, 6.589, 10.022], [4.58, 4.01, 10.177], [7.318, 10.379, 5.59], [7.104, 3.641, 9.848], [2.764, 5.682, 13.241], [6.394, 2.302, 12.081], [7.854, 5.862, 6.305], [1.434, 7.113, 6.288], [10.061, 10.255, 17.829], [2.714, 8.225, 9.992], [1.994, 0.681, 6.022], [9.397, 4.352, 7.676], [9.135, 8.69, 12.33], [7.726, 1.732, 16.469], [0.168, 4.661, 13.955], [9.444, 7.815, 10.927], [3.172, 9.711, 11.98], [5.011, 2.874, 6.387], [5.503, 6.865, 6.087], [4.252, 7.87, 6.095], [9.748, 3.856, 12.86], [0.3, 8.825, 12.735], [0.942, 3.634, 14.96], [9.069, 6.907, 8.4], [4.816, 9.271, 5.379], [1.458, 0.746, 10.536], [2.929, 7.016, 12.354], [6.462, 7.913, 10.694], [2.5, 8.381, 8.443], [2.096, 2.129, 6.778], [8.59, 2.023, 6.58], [3.441, 8.196, 11.413], [5.71, 4.23, 5.806], [5.738, 3.947, 9.07], [9.869, 3.743, 11.245], [7.23, 6.582, 10.205], [7.334, 2.308, 10.695], [2.633, 9.836, 17.834], [1.685, 7.072, 7.907], [0.053, 6.23, 6.169], [9.991, 10.393, 6.296], [1.025, 9.971, 6.521], [4.968, 7.747, 11.223], [6.66, 10.376, 8.758], [6.28, 5.552, 6.593], [3.852, 8.416, 7.562], [5.303, 1.534, 5.505], [3.381, 3.003, 6.353], [5.571, 2.79, 7.932], [1.128, 8.597, 5.693], [9.884, 5.78, 14.753], [5.718, 0.02, 5.952], [2.946, 6.941, 5.602], [1.277, 4.782, 20.044], [8.17, 9.048, 18.135], [6.553, 8.948, 21.753], [5.831, 7.108, 14.741], [0.686, 7.85, 16.404], [6.551, 3.702, 21.754], [7.33, 0.524, 17.572], [8.304, 3.376, 23.565], [8.303, 8.627, 23.566], [4.801, 4.816, 22.048], [8.714, 8.038, 13.838], [1.225, 10.176, 19.914], [1.573, 3.51, 17.168], [10.052, 8.95, 21.749], [1.31, 0.933, 23.512], [8.302, 10.064, 22.039], [1.005, 8.724, 18.364], [3.02, 0.75, 19.261], [4.902, 3.587, 17.42], [10.055, 0.975, 21.558], [4.804, 0.933, 23.512], [3.05, 3.703, 21.755], [8.314, 10.185, 19.889], [2.592, 9.196, 15.006], [4.804, 10.063, 22.04], [4.836, 0.082, 19.866], [1.3, 3.373, 23.573], [8.151, 8.01, 16.425], [5.905, 5.441, 17.518], [6.552, 6.226, 21.563], [3.052, 7.479, 23.144], [8.348, 5.227, 19.794], [3.052, 2.226, 23.14], [3.813, 0.028, 16.214], [10.053, 2.229, 23.14], [6.566, 2.824, 16.567], [9.964, 1.177, 19.462], [1.298, 8.626, 23.567], [1.302, 4.814, 22.047], [10.259, 5.842, 19.277], [9.286, 2.124, 16.835], [3.055, 0.98, 21.552], [8.39, 2.27, 19.611], [5.589, 7.416, 16.666], [4.798, 3.374, 23.568], [6.522, 5.944, 19.388], [2.747, 2.542, 14.359], [10.056, 3.698, 21.754], [8.295, 0.936, 23.51], [4.706, 5.41, 19.966], [1.308, 6.186, 23.516], [1.301, 10.066, 22.039], [9.656, 7.804, 18.811], [3.057, 6.229, 21.56], [3.051, 8.954, 21.758], [10.052, 6.225, 21.563], [8.304, 6.185, 23.518], [3.065, 4.39, 18.183], [6.618, 1.321, 19.487], [6.551, 0.976, 21.554], [4.804, 8.623, 23.566], [6.553, 7.477, 23.144], [3.414, 3.526, 15.922], [3.958, 1.546, 17.649], [10.053, 7.482, 23.142], [5.587, 2.929, 19.183], [6.625, 7.79, 18.64], [6.55, 2.228, 23.138], [8.304, 4.815, 22.045], [4.803, 6.183, 23.522], [1.673, 7.073, 19.15], [4.115, 1.231, 14.677], [6.83, 8.255, 13.856], [4.644, 3.258, 11.807], [2.436, 7.477, 15.814], [10.21, 10.136, 15.027], [7.328, 0.755, 13.269], [7.293, 8.326, 12.011], [6.232, 10.002, 13.695], [10.506, 0.864, 16.323], [2.738, 6.069, 14.775], [1.084, 9.79, 14.006], [9.573, 7.415, 15.438], [7.84, 1.279, 14.901], [0.211, 4.867, 17.622], [1.569, 0.919, 13.197], [5.354, 9.398, 16.488], [3.7, 7.234, 17.074], [2.894, 5.688, 19.55], [8.665, 10.318, 12.409], [9.444, 5.15, 10.527], [1.71, 1.471, 15.989], [1.198, 2.066, 18.677]]}, "run_times": ["melt and quench of 2 cells with the learned potential PET-MAD, 64 runs (165 atoms): 2,139 to 5,651 s each on 4 vCPUs (AMD EPYC, Intel Xeon).", "r²SCAN relaxation, 128 runs (165 atoms): 107 to 778 s each on 16 vCPUs (AMD EPYC, Intel Xeon).", "HSE06 single point, 4 runs (165 atoms): 545 to 797 s each on 16 vCPUs (AMD EPYC)."]}